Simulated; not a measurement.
{"material": "amorphous SiO₂/largely crystalline HfO₂ with an oxide layer of 75% Ba and 25% Cs", "family": "dipole layers between amorphous silica and largely crystalline hafnia", "design": {"dopant": "Ba", "codopant": "Cs", "share": 25}, "added_cations_1e14_per_cm2": {"Ba": 5.44, "Cs": 1.81}, "method": "Learned potentials made this structure. NEP89 quenched the two films, and PET-MAD relaxed them, and then, with every mass set to 25 u, melted the middle of the stack at 5000 K, held it at 3200 K for 4.5 ps, cooled it to 1400 K in 9 ps and then to 100 K, and relaxed it. r²SCAN at 500 eV (PAW, Γ point, dipole correction) then relaxed it for up to 12 steps, towards 0.12 eV/Å. Atoms tagged 0 stayed where the potentials put them, and those tagged 2 moved as one body. The undoped stacks' and crystalline oxides' values were calculated beforehand in the DFT code, with the same PAW files. A threshold shift is the vacuum step of a blank, which is the same stack with a layer of HfO₂, less this stack's.", "check_against_measurements": "This method missed its check: for six elements, differences between mean shifts were 0.32 V off, where 0.25 was allowed and predicting no change gives 0.44. That supports a large change's direction, and not its size. The other quantities are unchecked. No measured shift was compared for Ba. No measured shift was compared for Cs.", "limits": "There is no silicon channel, gate metal or fixed charge, and the layer was put at the interface by hand. The potentials have no explicit long-range electrostatics. PET-MAD's energies favour large dipoles more than r²SCAN's do, so it probably exaggerates differences between layers. The slab's free faces can set its gap. The melt's height is fixed by an assumed volume for each oxide, which the added thickness mostly repeats.", "note": "This is one small glass. Its step scatters from glass to glass by 0.6 to 1.2 V, depending on the layer, so only the mean of many is a prediction. A state's shares are as the DFT code divides it among the atoms, and another division would give other shares.", "zero_of_the_shifts": "The blank only adds HfO₂ to HfO₂, which should shift nothing, yet its vacuum step lies 0.26 ± 0.05 V from that of the stack with no layer, for an unknown cause. So the zero of these shifts is unsure by about that much, and those from the blank were mostly more negative than the measured ones.", "threshold_shift_of_all_cells_V": {"mean": -1.542, "standard_error": 0.089, "cells": 127, "mean_from_the_stack_with_no_layer": -1.273}, "r2SCAN": {"vacuum_step_hafnia_less_silica_eV": 1.641, "slab_gap_eV": 2.518, "highest_filled_state_shares": {"O": 0.95, "Si": 0.0, "Hf": 0.04, "Ba": 0.0, "Cs": 0.0}, "lowest_empty_state_shares": {"O": 0.69, "Si": 0.23, "Hf": 0.0, "Ba": 0.07, "Cs": 0.01}, "threshold_shift_V": -3.134, "largest_force_left_eV_per_angstrom": 0.079, "dopants": {"Ba": {"effective_coordination_number": 5.38, "oxygen_bond_angstrom": 2.718, "share_of_its_oxygens_on_Si": 0.27, "share_of_its_oxygens_on_Hf": 0.73}, "Cs": {"effective_coordination_number": 5.21, "oxygen_bond_angstrom": 3.104, "share_of_its_oxygens_on_Si": 0.27, "share_of_its_oxygens_on_Hf": 0.73}}, "Si_O_Si_bridges": 47, "oxygens_on_one_Si": 3, "O_O_bonds": 0}, "HSE06_on_that_structure": {"vacuum_step_hafnia_less_silica_eV": 1.587, "slab_gap_eV": 3.485}, "structure_from_the_learned_potentials": {"cell_angstrom": [10.5, 10.5, 30.0], "elements": "O Si Si O O Si Si O O Si O O Si O O O O O Si O O O O O O O O O Si O O Si O O O Si Si O O O Si O O O Si O O Si O O Si Si Si O Si O O O O Si O O Si Si Si O Si Si O O O O Hf Hf O Hf Hf O O O Hf Hf O O O O O O O O O O Hf O O O Hf Hf Hf O O O O O O Hf O Hf O O O O O O O O O Hf Hf Hf O O O Hf O O O Hf O O Hf Hf Hf O O Hf O O Hf O O Hf O Hf Ba Ba Ba Ba O O Cs O Cs Ba Ba O O O O", "tags": "100010111110100100110000101010101110111100001000010111000110101000100110121112112212122212122221121221112221121211222221211111121211212222111122111111111111111", "positions_angstrom": [[10.482, 0.178, 9.934], [2.773, 7.508, 6.157], [5.548, 6.995, 6.961], [3.584, 1.217, 7.902], [2.477, 2.394, 9.999], [3.217, 6.475, 8.667], [10.156, 5.108, 10.686], [2.955, 3.913, 12.184], [3.768, 0.08, 10.362], [3.27, 10.408, 11.96], [8.312, 2.475, 9.333], [2.497, 7.604, 7.756], [1.796, 3.031, 11.331], [8.548, 8.969, 5.999], [0.393, 4.509, 6.735], [5.308, 3.713, 18.8], [6.854, 7.806, 7.473], [10.115, 5.268, 9.098], [3.703, 1.474, 9.494], [3.837, 8.877, 12.302], [9.142, 8.653, 8.569], [6.147, 5.694, 6.199], [2.276, 0.732, 5.769], [8.913, 0.657, 7.536], [1.109, 4.465, 10.911], [10.33, 0.14, 5.391], [0.802, 1.949, 11.933], [8.212, 4.478, 7.442], [0.137, 0.288, 11.58], [4.796, 1.503, 5.619], [9.129, 4.05, 11.351], [2.027, 4.667, 6.689], [2.923, 6.562, 10.27], [9.16, 0.85, 12.05], [5.068, 2.269, 9.878], [0.05, 9.358, 8.989], [5.473, 3.809, 9.639], [3.701, 1.046, 12.953], [6.809, 9.926, 12.266], [0.805, 8.226, 9.895], [6.69, 4.342, 6.9], [7.545, 0.778, 5.275], [4.416, 7.71, 6.004], [2.776, 3.269, 6.279], [7.644, 0.567, 11.58], [5.593, 3.934, 8.042], [2.401, 5.958, 5.721], [9.656, 5.201, 7.551], [9.346, 6.672, 6.94], [7.136, 2.156, 11.715], [8.824, 0.057, 6.004], [3.358, 5.363, 11.389], [0.396, 7.889, 11.445], [10.041, 9.124, 12.012], [1.202, 10.078, 6.097], [2.55, 5.073, 8.177], [4.798, 6.534, 8.321], [1.579, 7.421, 12.447], [4.46, 4.771, 10.382], [6.364, 1.635, 6.032], [6.839, 4.327, 10.324], [6.475, 1.238, 7.615], [7.916, 3.202, 10.74], [3.366, 1.736, 6.386], [7.773, 1.135, 8.598], [0.888, 9.844, 7.687], [3.05, 7.657, 13.133], [8.456, 7.984, 7.265], [6.737, 3.186, 5.787], [3.873, 6.281, 12.633], [7.449, 0.178, 9.9], [1.851, 8.677, 5.503], [4.595, 3.598, 20.643], [4.61, 2.181, 24.299], [10.126, 8.802, 16.642], [7.04, 2.329, 18.89], [1.213, 5.759, 20.32], [2.859, 1.032, 24.723], [5.879, 2.019, 20.66], [6.41, 10.017, 21.034], [2.857, 10.098, 23.196], [6.362, 10.097, 23.194], [3.343, 2.112, 19.649], [4.61, 3.434, 22.717], [1.217, 4.544, 18.834], [6.362, 8.724, 24.664], [9.86, 8.723, 24.675], [8.121, 8.686, 22.712], [0.917, 7.43, 18.949], [2.858, 6.285, 24.724], [2.631, 7.356, 20.713], [4.61, 0.709, 22.908], [9.857, 4.843, 23.2], [8.109, 5.962, 22.904], [6.361, 1.032, 24.722], [10.266, 6.044, 16.632], [8.019, 5.556, 20.328], [4.609, 7.431, 24.296], [4.006, 2.413, 17.692], [1.102, 8.685, 22.712], [8.112, 3.436, 22.715], [9.279, 7.192, 20.187], [6.162, 4.874, 21.086], [4.138, 4.113, 16.579], [1.109, 0.712, 22.907], [2.856, 4.845, 23.202], [4.608, 5.959, 22.909], [9.933, 10.471, 17.749], [6.692, 7.333, 20.539], [6.361, 3.473, 24.67], [4.523, 9.063, 19.292], [8.112, 0.712, 22.904], [1.008, 10.326, 18.932], [7.835, 5.999, 18.265], [1.108, 3.434, 22.72], [2.855, 8.724, 24.664], [6.36, 6.284, 24.723], [8.112, 2.179, 24.297], [6.36, 4.846, 23.199], [6.058, 5.139, 17.303], [4.611, 8.684, 22.712], [6.252, 5.937, 15.617], [3.605, 1.407, 16.072], [4.684, 0.353, 20.208], [8.257, 3.723, 19.576], [2.827, 10.208, 21.068], [9.995, 4.937, 21.101], [8.111, 7.431, 24.295], [2.88, 4.71, 21.062], [9.855, 3.471, 24.674], [8.059, 8.864, 20.508], [1.302, 9.014, 20.429], [1.106, 7.432, 24.296], [4.727, 6.385, 18.485], [9.856, 6.28, 24.724], [9.86, 10.093, 23.197], [9.859, 1.028, 24.725], [1.107, 5.96, 22.908], [4.665, 7.365, 20.184], [9.929, 9.797, 21.06], [8.396, 9.067, 18.534], [9.584, 7.316, 17.963], [2.859, 3.474, 24.675], [1.109, 2.178, 24.302], [9.635, 3.672, 17.097], [2.419, 6.24, 16.871], [1.777, 0.053, 15.058], [5.87, 8.497, 10.567], [5.388, 1.015, 18.305], [9.934, 6.539, 11.399], [5.68, 9.006, 16.607], [0.075, 1.26, 16.434], [8.626, 7.22, 14.311], [4.785, 2.983, 14.304], [0.48, 2.272, 20.424], [1.658, 10.189, 12.02], [8.712, 1.275, 18.681], [7.032, 3.278, 17.041], [2.956, 7.92, 14.68]]}, "structure_after_r2SCAN": {"cell_angstrom": [10.5, 10.5, 30.0], "elements": "O Si Si O O Si Si O O Si O O Si O O O O O Si O O O O O O O O O Si O O Si O O O Si Si O O O Si O O O Si O O Si O O Si Si Si O Si O O O O Si O O Si Si Si O Si Si O O O O Hf Hf O Hf Hf O O O Hf Hf O O O O O O O O O O Hf O O O Hf Hf Hf O O O O O O Hf O Hf O O O O O O O O O Hf Hf Hf O O O Hf O O O Hf O O Hf Hf Hf O O Hf O O Hf O O Hf O Hf Ba Ba Ba Ba O O Cs O Cs Ba Ba O O O O", "tags": "100010111110100100110000101010101110111100001000010111000110101000100110121112112212122212122221121221112221121211222221211111121211212222111122111111111111111", "positions_angstrom": [[10.479, 0.183, 9.909], [2.773, 7.508, 6.157], [5.548, 6.995, 6.961], [3.584, 1.217, 7.902], [2.561, 2.331, 10.042], [3.217, 6.475, 8.667], [10.211, 5.067, 10.682], [2.935, 3.991, 12.2], [3.855, -0.024, 10.24], [3.322, 10.421, 11.845], [8.321, 2.482, 9.314], [2.497, 7.604, 7.756], [1.865, 2.98, 11.364], [8.548, 8.969, 5.999], [0.393, 4.509, 6.735], [5.256, 3.596, 18.436], [6.854, 7.806, 7.473], [10.115, 5.268, 9.098], [3.768, 1.427, 9.494], [3.907, 8.926, 12.286], [9.142, 8.653, 8.569], [6.147, 5.694, 6.199], [2.276, 0.732, 5.769], [8.913, 0.657, 7.536], [1.109, 4.324, 10.808], [10.33, 0.14, 5.391], [0.842, 1.907, 11.952], [8.212, 4.478, 7.442], [0.183, 0.276, 11.559], [4.796, 1.503, 5.619], [9.128, 4.068, 11.354], [2.027, 4.667, 6.689], [2.924, 6.537, 10.258], [9.196, 0.824, 12.024], [5.14, 2.223, 9.852], [0.05, 9.358, 8.989], [5.488, 3.777, 9.638], [3.739, 1.184, 12.658], [6.837, 9.936, 12.278], [0.823, 8.219, 9.866], [6.69, 4.342, 6.9], [7.545, 0.778, 5.275], [4.416, 7.71, 6.004], [2.776, 3.269, 6.279], [7.678, 0.561, 11.575], [5.593, 3.934, 8.042], [2.401, 5.958, 5.721], [9.656, 5.201, 7.551], [9.346, 6.672, 6.94], [7.179, 2.149, 11.705], [8.824, 0.057, 6.004], [3.418, 5.374, 11.389], [0.484, 7.882, 11.438], [10.11, 9.109, 12.001], [1.202, 10.078, 6.097], [2.55, 5.073, 8.177], [4.798, 6.534, 8.321], [1.692, 7.418, 12.408], [4.449, 4.726, 10.343], [6.364, 1.635, 6.032], [6.848, 4.314, 10.316], [6.475, 1.238, 7.615], [7.94, 3.199, 10.734], [3.366, 1.736, 6.386], [7.773, 1.135, 8.598], [0.888, 9.844, 7.687], [3.16, 7.671, 13.095], [8.456, 7.984, 7.265], [6.737, 3.186, 5.787], [4.026, 6.345, 12.541], [7.469, 0.176, 9.893], [1.851, 8.677, 5.503], [4.55, 3.483, 20.293], [4.572, 2.048, 23.914], [10.035, 8.675, 16.266], [6.964, 2.187, 18.541], [1.164, 5.617, 19.957], [2.82, 0.9, 24.338], [5.84, 1.897, 20.302], [6.38, 9.889, 20.65], [2.818, 9.966, 22.811], [6.324, 9.964, 22.809], [3.286, 1.996, 19.333], [4.571, 3.301, 22.332], [1.164, 4.396, 18.474], [6.323, 8.591, 24.279], [9.821, 8.59, 24.29], [8.082, 8.553, 22.328], [0.862, 7.276, 18.577], [2.819, 6.152, 24.339], [2.592, 7.231, 20.325], [4.571, 0.577, 22.523], [9.819, 4.71, 22.815], [8.071, 5.829, 22.519], [6.322, 0.899, 24.337], [10.188, 5.915, 16.253], [7.971, 5.417, 19.974], [4.571, 7.299, 23.911], [3.928, 2.308, 17.398], [1.063, 8.553, 22.328], [8.073, 3.303, 22.33], [9.223, 7.051, 19.792], [6.12, 4.746, 20.702], [4.014, 4.024, 16.297], [1.07, 0.58, 22.522], [2.818, 4.712, 22.817], [4.57, 5.826, 22.524], [9.829, 10.328, 17.41], [6.658, 7.196, 20.178], [6.322, 3.341, 24.285], [4.497, 8.932, 18.961], [8.073, 0.58, 22.519], [0.962, 10.158, 18.506], [7.758, 5.883, 17.859], [1.07, 3.302, 22.335], [2.817, 8.592, 24.279], [6.321, 6.151, 24.338], [8.073, 2.047, 23.913], [6.321, 4.713, 22.814], [6.003, 5.015, 16.979], [4.572, 8.551, 22.328], [6.158, 5.57, 15.168], [3.585, 1.308, 15.768], [4.637, 0.22, 19.878], [8.182, 3.626, 19.13], [2.765, 10.083, 20.681], [9.939, 4.789, 20.71], [8.072, 7.299, 23.91], [2.85, 4.605, 20.678], [9.817, 3.339, 24.289], [8.016, 8.73, 20.155], [1.263, 8.879, 20.051], [1.068, 7.3, 23.912], [4.707, 6.274, 18.142], [9.818, 6.147, 24.34], [9.821, 9.961, 22.813], [9.821, 0.896, 24.34], [1.068, 5.827, 22.524], [4.632, 7.238, 19.858], [9.891, 9.676, 20.659], [8.322, 8.926, 18.157], [9.529, 7.184, 17.6], [2.821, 3.342, 24.29], [1.07, 2.046, 23.917], [9.536, 3.537, 16.737], [2.364, 6.076, 16.596], [1.748, -0.071, 14.944], [5.907, 8.43, 10.671], [5.316, 0.887, 17.976], [10.065, 6.501, 11.404], [5.662, 8.963, 16.34], [-0.068, 1.134, 16.086], [8.495, 7.086, 14.142], [5.028, 2.999, 14.224], [0.412, 2.113, 20.088], [1.724, 10.15, 11.868], [8.638, 1.144, 18.35], [6.881, 3.091, 16.634], [3.071, 7.912, 14.634]]}, "run_times": ["melt and quench of 2 cells with the learned potential PET-MAD, 64 runs (159 atoms): 1,975 to 6,452 s each on 4 vCPUs (AMD EPYC, Intel Xeon).", "r²SCAN relaxation, 127 runs (159 atoms): 155 to 1,009 s each on 16 vCPUs (AMD EPYC, Intel Xeon).", "HSE06 single point, 4 runs (159 atoms): 439 to 896 s each on 16 vCPUs (AMD EPYC, Intel Xeon).", "r²SCAN relaxation (159 atoms): 468 s on 16 vCPUs (AMD EPYC)."]}